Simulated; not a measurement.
{"formula": "Mg3AsP", "space_group": "P2_1/m", "property": "band gap", "method": {"name": "HSE06, without phonons or spin–orbit coupling, but for the values that name the coupling", "program": "dft", "known_error": "In our tests on 150 semiconductors to which it gave 1 to 4 eV, HSE06 missed the measured gap by 0.3 eV on average, and was up to about 1 eV too narrow in ionic ones."}, "notes": ["Coordinates of k are in the reciprocal axes of the conventional cell."], "values": {"band_gap_eV": 2.16, "gap_type": "indirect", "valence_top_at": "zone-boundary point k = (0, 0, 0.5)", "conduction_bottom_at": "Γ", "least_direct_gap_eV": 2.23, "least_direct_gap_at": "Γ", "band_gap_with_spin_orbit_eV": 2.16}, "structure": {"cell": {"a": 6.313, "b": 4.319, "c": 8.962, "beta": 93.84}, "sites": [["Mg", "2e", 0.0168, 0.25, 0.127], ["Mg", "2e", 0.5257, 0.25, 0.1559], ["Mg", "2e", 0.974, 0.25, 0.6229], ["As", "2e", 0.7332, 0.25, 0.8881], ["P", "2e", 0.8164, 0.25, 0.3544]], "relaxed_in": "r²SCAN+rVV10", "starting_structure": "a calculated one from the Alexandria database"}, "ground_state": {"method": "r²SCAN+rVV10", "program": "dft", "energy_above_hull_meV_per_atom": 100, "band_gap_eV": 1.83, "magnetic_order": "none"}, "notes_on_the_results": {"notes": ["Spin–orbit coupling doesn't change the gap in r²SCAN on this structure, and so is taken not to change HSE06's."]}, "run_times": {"this_property": ["HSE06 single point with band energies (10 atoms, 36 k-points, bands at 4 k-points): 15 s on 16 vCPUs (AMD EPYC).", "r²SCAN single point, 2 runs (10 atoms): 7 s (36 k-points) and 13 s (180 k-points) on 4 vCPUs (AMD EPYC).", "r²SCAN single point with band energies (10 atoms, 36 k-points, bands at 101 k-points): 6 s on 16 vCPUs (AMD EPYC).", "r²SCAN single point with band energies (10 atoms, 36 k-points, bands at 20 k-points): 8 s on 4 vCPUs (AMD EPYC).", "r²SCAN+SOC single point with band energies (10 atoms, 36 k-points, with a search for the band edges over many further k-points): 10 s on 16 vCPUs (AMD EPYC).", "Together these used 10 vCPU-minutes.", "Of these, the runs added for a study of the band edges with spin–orbit coupling (methods run: r²SCAN, r²SCAN+SOC) used 6.1 vCPU-minutes.", "A calculation may also rest on runs that weren't added for it."]}}